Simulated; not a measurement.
{"formula": "Sc5SiO5", "space_group": "C2/m", "property": "surface energy and work function", "of": {"face": "(0 1 0)", "termination": "Sc5SiO5, with Sc5SiO5 at 2.36 Å beneath it as cut"}, "method": {"name": "r²SCAN on a slab", "program": "dft", "known_error": "In our r²SCAN tests, work functions were 0.2 eV too low on average and up to 0.7 (37 faces of 16 crystals), and five elements' mean surface energies within 21% of measurement; compounds' are untested."}, "notes": ["The surface stress is rough: in our test on one face of a metal, it went from 0.8 to 1.9 N/m with the mesh and the thickness.", "The cut breaks 12.0 Sc–O (2.37 to 2.38 Å) and 3.0 Sc–Si (2.36 Å) bonds per nm², for the two new faces together.", "The slab is bare and stoichiometric. A learned potential (PET-OMat) chose its cut and starting positions, from which r²SCAN relaxed it, with its middle held. A reconstruction may have been missed, and no other thickness was tried."], "caution": "Some of these results are doubtful; see the notes after them.", "structure": {"cell": {"a": 11.006, "b": 4.728, "c": 6.757, "beta": 116.22}, "sites": [["Sc", "2a", 0, 0, 0], ["Sc", "4i", 0.2799, 0, 0.6656], ["Sc", "4i", 0.3526, 0, 0.2025], ["Si", "2b", 0, 0.5, 0], ["O", "2d", 0, 0.5, 0.5], ["O", "4i", 0.1721, 0, 0.8433], ["O", "4i", 0.2025, 0, 0.3225]], "relaxed_in": "r²SCAN", "starting_structure": "a guess, made by putting other elements into a known structure and scaling its cell", "slab": {"atoms": 55, "thickness_A": 11.8, "surface_cell": {"a": 6.76, "b": 10.05, "gamma": 100.9}}}, "values": {"surface_energy_J_per_m2": null, "work_function_eV": 2.66, "tensile_surface_stress_averaged_over_directions_N_per_m": 2.1, "outer_atoms_move_out_from_slab_middle_A": {"O": -0.25, "Sc": {"least": -0.31, "greatest": -0.04}, "Si": 0.52}}, "ground_state": {"method": "r²SCAN", "program": "dft", "energy_above_hull_meV_per_atom": 429, "magnetic_order": "none"}, "notes_on_the_results": {"notes": ["Relaxed in a learned potential, the crystal would itself distort in this face's cell. That may have lowered the surface energy by up to 0.68 J/m², so it isn't given as a value. The slab's free planes may have distorted too, so its other values are less sure.", "The atoms of so soft a crystal can stay where the learned potential left them, with forces under the limit, so the outer atoms' moves are unsure.", "The remaining notes are on the crystal's structure and ground state.", "The crystal's relaxation moved far from the starting structure."]}, "run_times": {"this_property": ["The learned potential PET-OMat, first guess at the structure, which DFT may not use (11 atoms): 9 s on 4 vCPUs (AMD EPYC).", "The learned potential PET-OMat, screening and relaxations of candidate slabs, 3 runs (at most 112 atoms): from 2.9 min (1 face) to 9.7 min (15 faces) on 16 vCPUs (AMD EPYC), summing to 16 min.", "r²SCAN relaxation in a fixed cell, 5 runs (cell with vacuum): from 67 s (55 atoms, 24 k-points, 7 steps) to 6.1 min (66 atoms, 24 k-points, 6 steps) on 16 vCPUs (Intel Xeon), summing to 13 min.", "r²SCAN single point, 10 runs: from 29 s (11 atoms, 1,280 k-points) to 4.0 min (66 atoms, 48 k-points, cell with vacuum) on 16 vCPUs, summing to 17 min.", "Together these used 12 vCPU-hours.", "These runs were for 5 cuts of its faces together."]}}